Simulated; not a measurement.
{"formula": "Ca2PdPtGe4", "space_group": "Amm2", "property": "optical response and colour of a metal", "method": {"name": "r²SCAN", "program": "dft", "known_error": "In our tests on 21 metals, its reflectance near 633 nm missed the measured one by 4 percentage points in the median, but by 19 to 28 in copper, TiN and AuAl₂, and in an earlier test by 38 in VN."}, "notes": ["The spectrum is that of independent particles, without local fields or spin–orbit coupling. The free electrons' damping isn't calculated, but taken as 0.1 eV. The transitions between bands are smeared by 0.1 eV, and their lifetimes, which would smooth peaks and dips, are left out.", "A reflectance is a flat surface's at normal incidence, and the colour is that of its mirror reflection in daylight. They and ε are means over polarisations. The film is free-standing and has that mean ε, and the sunlight is AM1.5G. The sphere is far smaller than the wavelength, and a value for a range is a mean over photon energy.", "The lowest plasmon is taken as the first energy at which ε₁ rises through zero with an ε₂ under 2, or under 5 if that zero is sharp. The strongest peak of energy loss can lie far higher. Over 8 eV ε₁ often grazes zero, so the plasmon can be many eV wide, and another zero could have counted. Its energy hasn't been tested against measurement."], "values": {"unscreened_plasma_energy_of_free_electrons_eV": 4.61, "least_unscreened_plasma_energy_over_polarisations_eV": 4.34, "polarisation_of_plasmon_and_onset": "along c", "lowest_plasmon_eV": 13.09, "interband_onset_eV": null, "reflectance_percent": {"450 nm": 45, "550 nm": 46, "633 nm": 44, "650 nm": 44}, "permittivity_at_633_nm": {"ε1": 3.0, "ε2": 13}, "interband_ε2": {"0.5 eV": 67, "0.75 eV": 28, "1 eV": 16, "1.25 eV": 14, "1.5 eV": 14, "2 eV": 13, "3 eV": 14, "5 eV": 9.4}, "colour_CIELAB": {"L*": 73, "a*": -1, "b*": 0, "C*": 1}, "sunlight_absorbed_by_an_opaque_piece_percent": 46, "daylight_through_a_10_nm_film_percent": 31, "width_of_hyperbolic_range_eV": 0.0, "absorption_of_a_small_sphere_in_water_um2_per_um3": {"400 to 700 nm": 16, "700 to 1350 nm": 8.5}, "mean_interband_ε2_from_800_to_2500_nm": 23}, "structure": {"cell": {"a": 6.738, "b": 4.275, "c": 10.714}, "sites": [["Ca", "2a", 0, 0, 0], ["Ca", "2b", 0.5, 0, 0.1586], ["Pd", "2a", 0, 0, 0.2762], ["Pt", "2b", 0.5, 0, 0.8826], ["Ge", "4c", 0.1985, 0, 0.7169], ["Ge", "4c", 0.3001, 0, 0.4384]], "relaxed_in": "r²SCAN", "starting_structure": "a calculated one from the Open Quantum Materials Database"}, "ground_state": {"method": "r²SCAN", "program": "dft", "energy_above_hull_meV_per_atom": 65, "magnetic_order": "none"}, "notes_on_the_results": {"notes": ["The free electrons' plasma energy is 4.61 eV (4.3 along a, 4.6 along b and 4.8 along c). The plasmon is given for light polarised along c, where the crystal conducts best. That polarisation's ε₁ first rises through zero at 1.81 eV, but with an ε₂ of 15 that is too damped to count as a plasmon. The lowest zero that is sharp, or has little loss, is the plasmon at 13.09 eV.", "For light polarised along c, the ε₂ of the transitions between bands is already over 1 at 0.3 eV, the lowest energy that is looked at, so no onset is given. A clear window, in which it stays under 1 just above the plasmon, is looked for only where the plasmon lies under 5 eV.", "At 633 nm, by axis, ε is 0.22 + 12i along a, 8.1 + 11i along b and 0.75 + 16i along c. Depending on the polarisation, it reflects 44% along a, 39% along b and 49% along c, a contrast of 10 points.", "The absorption of a small sphere of it in water has no strong, clear peak between 0.5 and 5 eV, but rises to 53 μm² per μm³ by 5 eV. The sphere's plasmon needs ε₁ near −3.5 and a small ε₂.", "From 2.20 eV to 3.80 eV, ε₁ is negative for one polarisation and positive for another, and that is the widest of several such stretches. But to count as hyperbolic it has to be larger in size than ε₂ in both, and no such range is 0.05 eV wide. Within that stretch it comes nearest at 2.64 eV, where ε is 2.9 + 13i along a, 6.2 + 14i along b and −3.5 + 12i along c."]}, "run_times": {"this_property": ["r²SCAN single point with independent-particle optics (8 atoms, 384 k-points, 122 bands, k·p interpolation between the k-points): 2.7 min on 4 vCPUs (AMD EPYC)."]}}